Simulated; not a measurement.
{"formula": "Si3N4", "space_group": "Fd-3m", "property": "the elastic constants, and the bulk, shear and Young's moduli, in a hybrid", "method": {"name": "small strains in a hybrid, starting from the crystal as relaxed in r²SCAN0", "program": "dft", "run_in": "r²SCAN0", "as_run": ["The DFT code strained the relaxed crystal in r²SCAN0. Its stresses are corrected for a coarse k-mesh by runs of r²SCAN."], "in_general": "The crystal is strained slightly along each independent direction, in the hybrid that relaxed it and its own magnetic order. Each cell's atoms are relaxed on a coarse k-mesh, and r²SCAN's change of stress on a fine one corrects for that, except in a magnetic or correlated insulator, or where a strain nearly closes r²SCAN's gap. The moduli are Hill's means at 0 K. The DFT code relaxes the crystal and each strained cell's atoms, and gives the stresses. Our own scripts combine them and fit the constants."}, "notes": ["The DFT code strained the relaxed crystal in r²SCAN0. Its stresses are corrected for a coarse k-mesh by runs of r²SCAN."], "structure": {"origin_choice": 2, "cell": {"a": 7.682}, "sites": [["Si", "8a", 0.125, 0.125, 0.125], ["Si", "16d", 0.5, 0.5, 0.5], ["N", "32e", 0.2574, 0.2574, 0.2574]], "relaxed_in": "r²SCAN0", "starting_structure": "a calculated one from the Open Quantum Materials Database"}, "values": {"bulk_modulus_in_GPa": 347, "shear_modulus_in_GPa": 290, "Young's_modulus_in_GPa": 680}, "notes_on_the_results": {"notes": ["Elastic constants in GPa (atoms relaxed under strains of about 1%): C₁₁ = 606, C₁₂ = 218, C₄₄ = 379.", "A polycrystal, by Hill's mean: bulk modulus 347 GPa, shear modulus 290 GPa, Young's modulus 680 GPa, Poisson's ratio 0.17.", "Held at the hybrid's lattice and not its own, and with its atoms relaxed, r²SCAN gives a bulk modulus of 347 GPa and a shear modulus of 283 GPa."]}, "run_times": {"this_calculation": ["r²SCAN relaxation in a fixed cell for the elastic constants (14 atoms, 6×6×6 k-mesh, 3 steps): 6 s on 4 vCPUs (AMD EPYC).", "r²SCAN relaxation in a fixed cell for the elastic constants, 2 runs (14 atoms, 6×6×6 k-mesh): 4 s (4 steps) and 6 s (3 steps) on 16 vCPUs (AMD EPYC).", "r²SCAN0 relaxation in a fixed cell for the elastic constants, 2 runs (14 atoms, 3×3×3 k-mesh, 3 steps): 11 to 12 s each on 16 vCPUs (Intel Xeon).", "r²SCAN single point for the elastic constants, 4 runs (14 atoms): from 4 s (3×3×3 k-mesh) to 7 s (6×6×6 k-mesh) on 4 vCPUs (AMD EPYC), summing to 22 s.", "Together these used 11 vCPU-minutes."]}}